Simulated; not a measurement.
{"formula": "MnNi3Al2", "space_group": "P-3m1", "property": "orbital make-up of the electronic states", "method": {"name": "r²SCAN, with Löwdin's projections of the states", "program": "our DFT code", "known_error": "In our tests on 61 crystals, our DFT code and VASP agreed within 0.05 eV on a centre and 1 point on a share nine times in ten, but another choice of orbitals often changes a share by 10 to 60% of itself, and typically moves a centre by 0.1 eV, or by 0.3 for an early metal's d and 0.7 for a metal's p."}, "notes": ["Our DFT code projects the states on free atoms' orbitals, made orthogonal by Löwdin's method, and our own script averages over energy, so counts and shares are approximate.", "A shell's centre is the mean energy of the middle 80% of its filled states, over all its element's atoms, and its marks are the means around their 10% and 90% points. Its count includes its share of the bonds, so a formally empty shell has one too.", "Energies are from the Fermi level, and states are counted down to −12 eV, or −17 for Al 3p. A shell may have gaps between its marks, so its centre is a mean and needn't be a level. Weight in a distant band can pull a mark far out, and the centre too.", "Densities of states are of both spins, and are converged to about 5%, except beside narrow peaks and in dips. Those at the Fermi level are averaged over about 0.1 eV, so beside a steep edge they take in its tail.", "The rest of the states lies in shells that aren't named, such as most elements' outer s, or in no orbital, as between the atoms. Most metals' empty p shells aren't projected on, so their neighbours' counts and shares take in part of that weight.", "The remaining notes are on the crystal's structure and ground state.", "r²SCAN can give a metal moments that are too large, or that the real one lacks, and can choose the wrong order."], "structure": {"cell": {"a": 4.056, "c": 5.006}, "sites": [["Mn", "1a", 0, 0, 0], ["Ni", "1b", 0, 0, 0.5], ["Ni", "2d", "1/3", "2/3", 0.1705], ["Al", "2d", "1/3", "2/3", 0.6708]], "relaxed_in": "r²SCAN", "starting_structure": "a calculated one from the Alexandria database"}, "values": {"filled_shells": {"Mn 3d": {"electrons_per_atom": 5.6, "centre_eV": -3.01, "lower_mark_eV": -4.9, "upper_mark_eV": -1.2}, "Ni 3d": {"electrons_per_atom": 8.9, "centre_eV": -2.47, "lower_mark_eV": -4.1, "upper_mark_eV": -1.2}, "Al 3p": {"electrons_per_atom": 2.6, "centre_eV": -4.25, "lower_mark_eV": -7.8, "upper_mark_eV": -1.2}}, "states_at_the_fermi_level_per_eV_per_atom": 0.53, "mean_states_per_eV_per_atom_in_ranges_from_the_fermi_level": {"−1.5 to 0 eV": 0.57, "−0.3 to 0 eV": 0.41, "0 to 0.3 eV": 0.53, "0 to 1.5 eV": 0.42}, "shares_at_the_fermi_level_percent": {"Ni 3d": 57, "Al 3p": 18, "Mn 3d": 13, "the rest": 13}, "states_at_the_fermi_level_per_eV_per_atom_of_its_element": {"Mn 3d": 0.4, "Ni 3d": 0.6, "Al 3p": 0.29}}, "ground_state": {"method": "r²SCAN", "program": "our DFT code", "energy_above_hull_meV_per_atom": 10, "magnetic_order": "antiferromagnetic"}, "notes_on_the_results": {"notes": ["Within 1.5 eV of the Fermi level the density of states, per eV and atom and averaged over about 0.1 eV, is highest (1.35) at the lower end of that range. Within 1.5 eV of the Fermi level it is lowest (0.27) at +0.65 eV."]}, "run_times": {"this_property": ["Our DFT code, r²SCAN single point with density of states (12 atoms, 400 k-points, 2,527-point k-mesh for the density of states, spin-polarised): 41 s on 16 vCPUs (AMD EPYC)."]}}